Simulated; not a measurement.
{"formula": "LuCuAs2", "space_group": "P4/nmm", "property": "optical response and colour of a metal", "method": {"name": "r²SCAN", "program": "dft", "known_error": "In our tests on 21 metals, its reflectance near 633 nm missed the measured one by 4 percentage points in the median, but by 19 to 28 in copper, TiN and AuAl₂, and in an earlier test by 38 in VN."}, "notes": ["The spectrum is that of independent particles, without local fields or spin–orbit coupling. The free electrons' damping isn't calculated, but taken as 0.1 eV. The transitions between bands are smeared by 0.1 eV, and their lifetimes, which would smooth peaks and dips, are left out.", "A reflectance is a flat surface's at normal incidence, and the colour is that of its mirror reflection in daylight. They and ε are means over polarisations. The film is free-standing and has that mean ε, and the sunlight is AM1.5G. The sphere is far smaller than the wavelength, and a value for a range is a mean over photon energy. The dip is the lowest clear local minimum from 390 to 750 nm, and its place is only rough.", "r²SCAN puts the filled d bands of Cu too high, so any transitions from them begin too low, in a true metal by some tenths of an eV.", "The lowest plasmon is taken as the first energy at which ε₁ rises through zero with an ε₂ under 2, or under 5 if that zero is sharp. The strongest peak of energy loss can lie far higher. Over 8 eV ε₁ often grazes zero, so the plasmon can be many eV wide, and another zero could have counted. Its energy hasn't been tested against measurement."], "structure": {"origin_choice": 2, "cell": {"a": 3.835, "c": 9.731}, "sites": [["Lu", "2c", 0.25, 0.25, 0.2667], ["Cu", "2a", 0.75, 0.25, 0], ["As", "2b", 0.75, 0.25, 0.5], ["As", "2c", 0.25, 0.25, 0.8367]], "relaxed_in": "r²SCAN", "starting_structure": "a calculated one from the Materials Project"}, "values": {"unscreened_plasma_energy_of_free_electrons_eV": 5.41, "least_unscreened_plasma_energy_over_polarisations_eV": 1.39, "polarisation_of_plasmon_and_onset": "across c", "lowest_plasmon_eV": 17.52, "interband_onset_eV": null, "reflectance_percent": {"450 nm": 37, "550 nm": 46, "633 nm": 50, "650 nm": 50}, "permittivity_at_633_nm": {"ε1": 3.0, "ε2": 14}, "dip_in_reflectance": {"wavelength_nm": 470, "reflectance_percent": 36}, "interband_ε2": {"0.5 eV": 28, "0.75 eV": 20, "1 eV": 13, "1.25 eV": 11, "1.5 eV": 11, "2 eV": 13, "3 eV": 13, "5 eV": 8.3}, "colour_CIELAB": {"L*": 73, "a*": 3, "b*": 9, "C*": 10}, "sunlight_absorbed_by_an_opaque_piece_percent": 45, "daylight_through_a_10_nm_film_percent": 36, "width_of_hyperbolic_range_eV": 0.9, "absorption_of_a_small_sphere_in_water_um2_per_um3": {"400 to 700 nm": 16, "700 to 1350 nm": 5.8}, "mean_interband_ε2_from_800_to_2500_nm": 16}, "ground_state": {"method": "r²SCAN", "program": "dft", "energy_above_hull_meV_per_atom": 6, "magnetic_order": "none"}, "notes_on_the_results": {"notes": ["The free electrons' plasma energy is 5.41 eV (6.6 across c and 1.4 along c). The plasmon is given for light polarised across c, where the crystal conducts best. That polarisation's ε₁ first rises through zero at 2.42 eV, but with an ε₂ of 8.0 that is too damped to count as a plasmon. The lowest zero that is sharp, or has little loss, is the plasmon at 17.52 eV.", "Up to 8 eV, the mean ε₂ of the transitions between bands has a local peak of 15 at 4.0 eV. For light polarised across c, the ε₂ of the transitions between bands is already over 1 at 0.3 eV, the lowest energy that is looked at, so no onset is given. A clear window, in which it stays under 1 just above the plasmon, is looked for only where the plasmon lies under 5 eV.", "At 633 nm, by axis, ε is −3.1 + 13i across c and 15 + 15i along c. Depending on the polarisation, it reflects 52% across c and 45% along c, a contrast of 8 points by the unrounded values.", "Between 0.5 and 5 eV, a small sphere of it in water absorbs with its most prominent peak at 2.40 eV, where its cross-section for each volume is 21 μm² per μm³ and ε is −0.38 + 8.2i for the polarisation that absorbs most. By 5 eV that cross-section has risen further, to 58. The sphere's plasmon needs ε₁ near −3.5 and a small ε₂.", "From 0.48 eV to 1.38 eV the crystal is hyperbolic: ε₁ is negative for one polarisation and positive for another, and in both larger in size than ε₂. The loss matters least at 0.85 eV, where ε is −55 + 26i across c and 17 + 9.0i along c. Its lower end is set by the positive ε₁, and just beyond it ε is 12 + 12i along c. Its upper end is set by the negative ε₁, and just beyond it ε is −13 + 13i across c."]}, "run_times": {"this_property": ["r²SCAN single point with independent-particle optics (8 atoms, 384 k-points, 53 empty bands): 31 min on 4 vCPUs (AMD EPYC)."]}}